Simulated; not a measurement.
{"material": "ZrPt₃ on CdSe(0001)", "family": "metallic compounds on III–V and II–VI semiconductors", "design": {"semiconductor": "CdSe", "face": "(0001)", "contact": "ZrPt3"}, "name": "ZrPt₃ on CdSe(0001)", "semiconductor": "CdSe", "semiconductor_face": "(0001)", "contact": "ZrPt3", "contact_structure": "relaxed from COD 1522858", "contact_space_group": "Pm-3m", "spin": "none, so any magnetic order is left out", "terminating_element": null, "segregated_element": null, "method": "Periodic cells of alternating semiconductor and contact, each with two interfaces and its own orientation of the contact, which takes the strain. The learned potential PET-MAD chose each cell's endings and arrangement. Our DFT code then relaxed all but the semiconductor's middle in r²SCAN (PAW, 480 eV). A barrier joins r²SCAN's Fermi level to the bulk's HSE06 band edges through the electrostatic potential in that middle, with spin–orbit coupling in the valence edge. It is the named face's, and the interface energy is the mean of that face's and the opposite one's. The interface energy is against the bulk semiconductor and the strained contact, whose strain energy is the learned potential's, at the chemical potentials given, which are in the middle of any range that is left free, and against the pure element for any added atoms. That with no reservoir has each cell at the potentials that favour it least, of those that the two crystals allow. A relaxation has settled once its forces are under 0.12 eV/Å and the next step promises under 0.03 eV, or once they are under 0.35 eV/Å and two steps have gained under 0.03 eV.", "check_against_measurements": {"summary": "This method failed its comparison with measurements on such contacts. Against 47 published barriers of cleanly laid contacts on III–V crystals, nearly all pure metals and two on an antimony-covered face, it was 0.30 eV off (root mean square), and 0.19 eV too low on average. The difference between two contacts on one crystal was 0.22 eV off, which is worse than the 0.17 eV of predicting none, though the difference between two semiconductors under one metal did beat that. These compounds, the ordered alloys and interface energies are unchecked. So these values are this method's, and aren't known to be a real contact's.", "properties": {}}, "notes": ["with one cell, the barrier is that of the arrangement found, and another search could give a different one", "on this polar face the barrier is rough, as the potential's slope in the semiconductor's middle is followed in a straight line to the face", "every interface is clean and at 0 K; the search lets the outer 3 to 4 Å of each crystal mix, which for a reactive metal can take up most or all of the contact, as that may be only 11 Å thick", "the search is short and can miss the lowest arrangement, and the barriers have no image lowering or band bending", "the k-mesh is shifted to leave out the zone's centre, so states at a band's very edge aren't sampled; a negative barrier means that the Fermi level lies in the band, and its size is rough", "VASP supplied the band edges' small steps from the k-mesh to the true extrema, and the spin–orbit shift", "the search could add or remove outer atoms, so the element that meets the contact needn't be the one that usually ends this face", "the comparison with measurements above has no II–VI crystal; in a separate one, electron barriers on ZnS, ZnTe and CdTe were nearly 0.4 eV too low"], "caution": "Some of these results are doubtful; see the notes after them.", "electron_barrier_eV": -0.41, "hole_barrier_eV": 1.83, "hse06_band_gap_eV": 1.41, "interface_energy_J_per_m2": 1.09, "interface_energy_with_no_reservoir_J_per_m2": 1.57, "values_are": "means over the cells", "cells_without_a_result": 0, "barrier_standard_error_eV": 0.14, "barrier_standard_error_is": "from the 0.14 eV by which such a contact's cells usually scatter", "chemical_potentials_against_the_elements_eV": {"Cd": -0.76, "Se": -0.76, "Zr": -2.22, "Pt": -0.74}, "cells": [{"contact_face": "(111)", "contact_strains_percent": [1.1, 1.1], "area_angstrom2": 114.5, "formula": "Cd47Pt71Se55Zr24", "electron_barrier_eV": -0.41, "hole_barrier_eV": 1.83, "interface_energy_J_per_m2": 1.09, "rough_electron_barrier_at_the_opposite_face_eV": 0.8, "k_mesh": [4, 4, 1], "largest_force_eV_per_angstrom": 0.087, "relaxation_settled": true, "thickest_mixed_layer_angstrom": 0.0, "contact_atoms": 95, "contact_atoms_over_3.6_angstrom_from_the_semiconductors": 64, "structure_from_the_learned_potential": {"lattice_angstrom": [[-2.173, 11.292, 0.0], [-8.692, -7.528, 0.0], [-0.549, -1.07, 39.702]], "species": ["Zr", "Zr", "Zr", "Pt", "Pt", "Pt", "Pt", "Zr", "Pt", "Pt", "Pt", "Pt", "Pt", "Pt", "Pt", "Pt", "Pt", "Pt", "Pt", "Pt", "Pt", "Zr", "Pt", "Pt", "Pt", "Pt", "Pt", "Pt", "Zr", "Pt", "Zr", "Zr", "Se", "Se", "Se", "Se", "Se", "Cd", "Cd", "Cd", "Cd", "Se", "Cd", "Se", "Se", "Se", "Se", "Se", "Se", "Se", "Cd", "Cd", "Cd", "Cd", "Cd", "Cd", "Cd", "Se", "Se", "Se", "Se", "Se", "Se", "Se", "Cd", "Cd", "Cd", "Cd", "Cd", "Cd", "Cd", "Se", "Se", "Se", "Se", "Se", "Se", "Se", "Cd", "Cd", "Cd", "Cd", "Cd", "Cd", "Cd", "Se", "Se", "Se", "Se", "Se", "Se", "Se", "Cd", "Cd", "Cd", "Cd", "Cd", "Cd", "Cd", "Se", "Se", "Se", "Se", "Se", "Se", "Se", "Cd", "Cd", "Cd", "Cd", "Cd", "Cd", "Cd", "Se", "Se", "Se", "Se", "Se", "Se", "Se", "Cd", "Cd", "Cd", "Cd", "Cd", "Cd", "Cd", "Se", "Se", "Se", "Se", "Se", "Se", "Se", "Zr", "Zr", "Zr", "Zr", "Pt", "Pt", "Pt", "Pt", "Pt", "Pt", "Pt", "Pt", "Pt", "Pt", "Pt", "Pt", "Pt", "Pt", "Pt", "Pt", "Pt", "Pt", "Pt", "Pt", "Pt", "Pt", "Pt", "Zr", "Zr", "Zr", "Zr", "Pt", "Pt", "Pt", "Pt", "Pt", "Pt", "Pt", "Pt", "Pt", "Pt", "Pt", "Pt", "Zr", "Zr", "Zr", "Zr", "Pt", "Pt", "Pt", "Pt", "Pt", "Pt", "Pt", "Pt", "Pt", "Pt", "Pt", "Pt", "Zr", "Zr", "Zr", "Zr"], "cartesian_positions_angstrom": [[-8.564, -3.694, -16.707], [-9.684, 1.934, -16.689], [-5.306, 5.673, -16.655], [-1.521, -0.878, -16.756], [-3.135, 7.571, -16.73], [-6.387, -1.825, -16.748], [-4.735, 2.863, -16.757], [-4.205, 0.05, -16.624], [-8.044, -6.569, -16.732], [-5.857, -4.638, -16.719], [-6.904, 1.008, -16.721], [-9.114, -0.886, -16.712], [-3.721, -2.747, -16.701], [-7.439, 3.818, -16.707], [-2.046, 1.903, -16.712], [-2.601, 4.74, -16.672], [-4.755, 7.2, -14.487], [-7.44, -4.901, -14.523], [-9.225, 3.538, -14.5], [-2.66, 9.061, -14.483], [-8.056, -2.074, -14.478], [-6.338, 2.511, -14.467], [-8.639, 0.675, -14.435], [-1.484, 3.539, -14.441], [-6.951, 5.335, -14.426], [-5.919, -0.202, -14.412], [-3.171, -1.325, -14.396], [-3.64, 1.643, -14.356], [-2.074, 6.312, -14.334], [-4.254, 4.351, -14.322], [-5.325, -3.098, -14.263], [-0.986, 0.647, -14.258], [-8.161, 2.473, -12.495], [-8.866, -5.092, -12.483], [-1.518, -1.126, -12.344], [-6.567, -1.669, -12.349], [-7.011, 6.588, -12.199], [-4.231, 0.242, -12.086], [-2.865, 3.336, -11.932], [-5.746, 4.141, -11.873], [-4.545, 7.627, -11.669], [-2.296, 6.147, -11.778], [-8.689, -0.09, -11.635], [-4.329, -0.011, -9.455], [-6.446, 3.817, -9.337], [-2.229, 3.599, -9.319], [-10.821, 3.797, -9.514], [-6.566, -3.762, -9.457], [-4.415, 7.609, -9.061], [-8.645, 0.016, -9.044], [-8.609, -5.094, -8.452], [-2.221, 6.166, -8.463], [-6.443, -1.383, -8.426], [-8.764, 2.629, -8.448], [-2.035, -1.082, -8.428], [-4.389, 2.434, -8.386], [-6.677, 6.345, -8.401], [-8.692, -5.018, -5.757], [-2.173, 6.273, -5.757], [-6.519, -1.255, -5.757], [-8.692, 2.509, -5.757], [-2.173, -1.255, -5.757], [-4.346, 2.509, -5.757], [-6.519, 6.273, -5.757], [-6.519, -3.764, -4.877], [-8.692, 0.0, -4.877], [-4.346, 0.0, -4.877], [-6.519, 3.764, -4.877], [0.0, 0.0, -4.877], [-2.173, 3.764, -4.877], [-4.346, 7.528, -4.877], [-6.519, -3.764, -2.212], [-8.692, 0.0, -2.212], [-4.346, 0.0, -2.212], [-6.519, 3.764, -2.212], [0.0, 0.0, -2.212], [-2.173, 3.764, -2.212], [-4.346, 7.528, -2.212], [-8.692, -5.018, -1.332], [-2.173, 6.273, -1.332], [-6.519, -1.255, -1.332], [-8.692, 2.509, -1.332], [-2.173, -1.255, -1.332], [-4.346, 2.509, -1.332], [-6.519, 6.273, -1.332], [-8.692, -5.018, 1.332], [-2.173, 6.273, 1.332], [-6.519, -1.255, 1.332], [-8.692, 2.509, 1.332], [-2.173, -1.255, 1.332], [-4.346, 2.509, 1.332], [-6.519, 6.273, 1.332], [-6.519, -3.764, 2.212], [-8.692, 0.0, 2.212], [-4.346, 0.0, 2.212], [-6.519, 3.764, 2.212], [0.0, 0.0, 2.212], [-2.173, 3.764, 2.212], [-4.346, 7.528, 2.212], [-6.519, -3.764, 4.877], [-8.692, 0.0, 4.877], [-4.346, 0.0, 4.877], [-6.519, 3.764, 4.877], [0.0, 0.0, 4.877], [-2.173, 3.764, 4.877], [-4.346, 7.528, 4.877], [-8.692, -5.018, 5.757], [-2.173, 6.273, 5.757], [-6.519, -1.255, 5.757], [-8.692, 2.509, 5.757], [-2.173, -1.255, 5.757], [-4.346, 2.509, 5.757], [-6.519, 6.273, 5.757], [-8.668, -5.002, 8.396], [-2.259, 6.272, 8.473], [-6.546, -1.237, 8.419], [-8.691, 2.51, 8.426], [-2.222, -1.393, 8.477], [-4.376, 2.525, 8.451], [-6.427, 6.366, 8.464], [-0.078, -0.005, 9.026], [-8.743, -0.019, 9.178], [-4.34, -0.014, 9.19], [-6.542, 3.845, 9.192], [-2.163, 3.766, 9.225], [-6.476, -3.781, 9.225], [-4.303, 7.474, 9.742], [-10.785, 3.584, 11.709], [-6.822, -3.147, 11.793], [-2.008, 2.934, 11.795], [-7.016, 4.305, 11.843], [-9.251, -0.03, 11.886], [-4.487, 0.269, 11.902], [-4.417, 7.297, 12.415], [-3.04, 9.392, 13.442], [-8.029, -1.644, 13.603], [-8.974, 4.118, 13.607], [-3.702, 2.157, 13.628], [-0.942, 1.125, 13.705], [-6.805, 5.948, 13.82], [-3.214, -0.738, 13.804], [-2.144, 6.815, 13.852], [-7.362, -4.528, 13.841], [-6.283, 2.996, 13.836], [-6.026, 0.17, 13.865], [-5.321, -2.596, 13.885], [-4.191, 4.898, 13.88], [-1.412, 4.06, 13.867], [-8.718, 1.356, 13.904], [-10.732, 3.602, 15.946], [-2.582, 0.881, 15.998], [-4.208, 9.298, 15.999], [-9.619, -1.972, 16.062], [-6.371, 7.453, 16.073], [-8.589, 5.546, 16.07], [-8.055, 2.752, 16.073], [-7.486, -0.098, 16.104], [-3.658, 6.524, 16.103], [-3.138, 3.677, 16.093], [-5.312, 1.815, 16.092], [-6.947, -2.911, 16.131], [-9.102, -4.832, 16.021], [-5.841, 4.628, 16.057], [-4.79, -1.044, 16.069], [-10.185, 0.803, 16.151], [-9.67, 2.443, 18.372], [-5.302, 6.2, 18.378], [-8.58, -3.22, 18.379], [-4.208, 0.551, 18.354], [-3.159, 8.092, 18.389], [-7.486, 4.316, 18.37], [-2.049, 2.424, 18.359], [-6.398, -1.33, 18.409], [-9.115, -0.391, 18.397], [-4.764, 3.374, 18.402], [-8.03, -6.052, 18.368], [-3.685, -2.272, 18.385], [-2.601, 5.261, 18.358], [-6.932, 1.5, 18.381], [-1.505, -0.399, 18.306], [-5.825, -4.151, 18.351], [-2.048, 6.813, 20.683], [-6.401, 3.063, 20.665], [-0.96, 1.17, 20.664], [-5.31, -2.587, 20.68], [-4.224, 4.933, 20.7], [-8.568, 1.182, 20.69], [-3.134, -0.7, 20.655], [-7.482, -4.475, 20.664], [-1.514, 3.996, 20.679], [-5.844, 0.234, 20.663], [-2.601, 9.645, 20.653], [-6.939, 5.877, 20.698], [-3.665, 2.109, 20.671], [-8.031, -1.663, 20.687], [-4.782, 7.76, 20.696], [-9.118, 4.002, 20.677]]}, "structure_relaxed_in_r2scan": {"lattice_angstrom": [[-2.173, 11.292, 0.0], [-8.692, -7.528, 0.0], [-0.486, -1.065, 39.667]], "species": ["Zr", "Zr", "Zr", "Pt", "Pt", "Pt", "Pt", "Zr", "Pt", "Pt", "Pt", "Pt", "Pt", "Pt", "Pt", "Pt", "Pt", "Pt", "Pt", "Pt", "Pt", "Zr", "Pt", "Pt", "Pt", "Pt", "Pt", "Pt", "Zr", "Pt", "Zr", "Zr", "Se", "Se", "Se", "Se", "Se", "Cd", "Cd", "Cd", "Cd", "Se", "Cd", "Se", "Se", "Se", "Se", "Se", "Se", "Se", "Cd", "Cd", "Cd", "Cd", "Cd", "Cd", "Cd", "Se", "Se", "Se", "Se", "Se", "Se", "Se", "Cd", "Cd", "Cd", "Cd", "Cd", "Cd", "Cd", "Se", "Se", "Se", "Se", "Se", "Se", "Se", "Cd", "Cd", "Cd", "Cd", "Cd", "Cd", "Cd", "Se", "Se", "Se", "Se", "Se", "Se", "Se", "Cd", "Cd", "Cd", "Cd", "Cd", "Cd", "Cd", "Se", "Se", "Se", "Se", "Se", "Se", "Se", "Cd", "Cd", "Cd", "Cd", "Cd", "Cd", "Cd", "Se", "Se", "Se", "Se", "Se", "Se", "Se", "Cd", "Cd", "Cd", "Cd", "Cd", "Cd", "Cd", "Se", "Se", "Se", "Se", "Se", "Se", "Se", "Zr", "Zr", "Zr", "Zr", "Pt", "Pt", "Pt", "Pt", "Pt", "Pt", "Pt", "Pt", "Pt", "Pt", "Pt", "Pt", "Pt", "Pt", "Pt", "Pt", "Pt", "Pt", "Pt", "Pt", "Pt", "Pt", "Pt", "Zr", "Zr", "Zr", "Zr", "Pt", "Pt", "Pt", "Pt", "Pt", "Pt", "Pt", "Pt", "Pt", "Pt", "Pt", "Pt", "Zr", "Zr", "Zr", "Zr", "Pt", "Pt", "Pt", "Pt", "Pt", "Pt", "Pt", "Pt", "Pt", "Pt", "Pt", "Pt", "Zr", "Zr", "Zr", "Zr"], "cartesian_positions_angstrom": [[-8.612, -3.704, -16.688], [-9.74, 1.927, -16.662], [-5.348, 5.672, -16.634], [-1.568, -0.889, -16.743], [-3.213, 7.547, -16.682], [-6.436, -1.831, -16.754], [-4.797, 2.861, -16.754], [-4.264, 0.049, -16.612], [-8.09, -6.566, -16.735], [-5.902, -4.649, -16.729], [-6.966, 0.991, -16.715], [-9.18, -0.878, -16.706], [-3.754, -2.761, -16.688], [-7.505, 3.82, -16.719], [-2.098, 1.914, -16.712], [-2.647, 4.739, -16.657], [-4.82, 7.216, -14.4], [-7.477, -4.938, -14.518], [-9.227, 3.52, -14.495], [-2.681, 9.091, -14.441], [-8.106, -2.112, -14.477], [-6.412, 2.511, -14.472], [-8.674, 0.67, -14.426], [-1.521, 3.506, -14.438], [-6.994, 5.328, -14.455], [-5.994, -0.247, -14.419], [-3.167, -1.264, -14.419], [-3.724, 1.638, -14.359], [-2.11, 6.316, -14.319], [-4.313, 4.335, -14.318], [-5.407, -3.083, -14.359], [-0.992, 0.683, -14.302], [-8.209, 2.438, -12.475], [-8.87, -5.088, -12.479], [-1.66, -0.926, -12.292], [-6.426, -1.695, -12.299], [-6.524, 6.761, -12.403], [-4.317, 0.266, -12.068], [-2.876, 3.293, -11.934], [-5.757, 4.122, -11.88], [-4.077, 7.797, -11.643], [-2.146, 6.036, -11.756], [-8.573, -0.168, -11.667], [-4.338, -0.012, -9.426], [-6.453, 3.826, -9.352], [-2.219, 3.574, -9.295], [-10.798, 3.788, -9.489], [-6.541, -3.792, -9.478], [-4.357, 7.61, -9.047], [-8.615, 0.003, -9.057], [-8.584, -5.094, -8.452], [-2.177, 6.151, -8.463], [-6.435, -1.419, -8.429], [-8.744, 2.602, -8.448], [-2.031, -1.071, -8.422], [-4.403, 2.434, -8.382], [-6.639, 6.356, -8.423], [-8.692, -5.018, -5.757], [-2.173, 6.273, -5.757], [-6.519, -1.255, -5.757], [-8.692, 2.509, -5.757], [-2.173, -1.255, -5.757], [-4.346, 2.509, -5.757], [-6.519, 6.273, -5.757], [-6.519, -3.764, -4.877], [-8.692, 0.0, -4.877], [-4.346, 0.0, -4.877], [-6.519, 3.764, -4.877], [0.0, 0.0, -4.877], [-2.173, 3.764, -4.877], [-4.346, 7.528, -4.877], [-6.519, -3.764, -2.212], [-8.692, 0.0, -2.212], [-4.346, 0.0, -2.212], [-6.519, 3.764, -2.212], [0.0, 0.0, -2.212], [-2.173, 3.764, -2.212], [-4.346, 7.528, -2.212], [-8.692, -5.018, -1.332], [-2.173, 6.273, -1.332], [-6.519, -1.255, -1.332], [-8.692, 2.509, -1.332], [-2.173, -1.255, -1.332], [-4.346, 2.509, -1.332], [-6.519, 6.273, -1.332], [-8.692, -5.018, 1.332], [-2.173, 6.273, 1.332], [-6.519, -1.255, 1.332], [-8.692, 2.509, 1.332], [-2.173, -1.255, 1.332], [-4.346, 2.509, 1.332], [-6.519, 6.273, 1.332], [-6.519, -3.764, 2.212], [-8.692, 0.0, 2.212], [-4.346, 0.0, 2.212], [-6.519, 3.764, 2.212], [0.0, 0.0, 2.212], [-2.173, 3.764, 2.212], [-4.346, 7.528, 2.212], [-6.519, -3.764, 4.877], [-8.692, 0.0, 4.877], [-4.346, 0.0, 4.877], [-6.519, 3.764, 4.877], [0.0, 0.0, 4.877], [-2.173, 3.764, 4.877], [-4.346, 7.528, 4.877], [-8.692, -5.018, 5.757], [-2.173, 6.273, 5.757], [-6.519, -1.255, 5.757], [-8.692, 2.509, 5.757], [-2.173, -1.255, 5.757], [-4.346, 2.509, 5.757], [-6.519, 6.273, 5.757], [-8.688, -5.006, 8.394], [-2.277, 6.295, 8.467], [-6.57, -1.243, 8.417], [-8.703, 2.53, 8.418], [-2.225, -1.4, 8.467], [-4.352, 2.511, 8.443], [-6.461, 6.328, 8.445], [-0.093, 0.001, 9.108], [-8.755, 0.012, 9.189], [-4.356, -0.038, 9.194], [-6.516, 3.8, 9.215], [-2.162, 3.805, 9.259], [-6.495, -3.796, 9.234], [-4.365, 7.458, 9.724], [-10.84, 3.513, 11.765], [-6.788, -3.11, 11.807], [-1.972, 2.904, 11.782], [-7.108, 4.297, 11.824], [-9.226, -0.085, 11.89], [-4.442, 0.307, 11.888], [-4.61, 7.218, 12.388], [-3.188, 9.262, 13.406], [-7.989, -1.631, 13.661], [-9.023, 4.061, 13.634], [-3.7, 2.2, 13.629], [-0.945, 1.182, 13.737], [-6.854, 5.9, 13.813], [-3.235, -0.712, 13.818], [-2.034, 6.821, 13.882], [-7.363, -4.503, 13.825], [-6.303, 3.015, 13.802], [-5.948, 0.21, 13.864], [-5.288, -2.645, 13.843], [-4.147, 5.002, 13.833], [-1.424, 4.061, 13.857], [-8.638, 1.295, 13.887], [-10.719, 3.626, 15.971], [-2.576, 0.885, 16.021], [-4.201, 9.285, 15.996], [-9.593, -1.994, 16.081], [-6.365, 7.46, 16.064], [-8.577, 5.546, 16.054], [-8.038, 2.756, 16.064], [-7.465, -0.088, 16.106], [-3.628, 6.53, 16.103], [-3.137, 3.695, 16.077], [-5.299, 1.834, 16.08], [-6.933, -2.909, 16.119], [-9.092, -4.82, 15.999], [-5.809, 4.638, 15.996], [-4.777, -1.042, 16.043], [-10.167, 0.842, 16.097], [-9.65, 2.446, 18.368], [-5.296, 6.201, 18.364], [-8.562, -3.217, 18.383], [-4.206, 0.553, 18.347], [-3.144, 8.098, 18.378], [-7.463, 4.321, 18.35], [-2.037, 2.427, 18.347], [-6.39, -1.334, 18.395], [-9.112, -0.383, 18.378], [-4.747, 3.379, 18.382], [-8.014, -6.043, 18.349], [-3.668, -2.266, 18.373], [-2.593, 5.272, 18.342], [-6.92, 1.502, 18.36], [-1.499, -0.4, 18.29], [-5.807, -4.153, 18.327], [-2.054, 6.824, 20.675], [-6.386, 3.066, 20.651], [-0.953, 1.172, 20.64], [-5.295, -2.586, 20.662], [-4.214, 4.939, 20.681], [-8.562, 1.177, 20.673], [-3.126, -0.696, 20.645], [-7.467, -4.474, 20.64], [-1.506, 3.996, 20.667], [-5.839, 0.234, 20.648], [-2.593, 9.651, 20.64], [-6.92, 5.879, 20.673], [-3.657, 2.118, 20.649], [-8.027, -1.656, 20.656], [-4.765, 7.763, 20.671], [-9.106, 4.006, 20.642]]}}], "notes_on_the_results": {"notes": ["in cell 1 the two interfaces together are rich in the semiconductor's anions, as the search could choose among a face's endings and add atoms; a real contact with fewer to draw on could have another barrier", "at electron barriers under 0.16 eV the Fermi level is inside r²SCAN's own conduction band, whose electrons may hold the barrier up", "the search could add or remove atoms at the chemical potentials given, as if from a reservoir, and the interface energy includes what that gained; had the two crystals been their only source, with pure elements left over, the same cells would give 1.57 J/m², or less if those elements reacted in turn", "the calculated gap is 0.2 to 0.4 eV narrower than the measured one"]}, "run_times": ["structure search with the learned potential PET-MAD, 4 runs (115 to 217 atoms): 618 to 1,400 s each on 16 vCPUs (AMD EPYC).", "r²SCAN relaxation in our DFT code (197 atoms): 469 s on 60 vCPUs (AMD EPYC).", "r²SCAN single point in our DFT code (197 atoms): 1,496 s on 60 vCPUs (AMD EPYC)."]}